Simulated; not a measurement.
{"formula": "Y12Ni6Sb", "space_group": "Im-3", "property": "a calculation that gave no result", "of": {"calculation": "magnetocrystalline anisotropy", "settings": {"functional": "r2SCAN", "self-consistent": false}}, "method": {"name": "magnetocrystalline anisotropy, for the crystal as relaxed in r²SCAN", "program": "dft"}, "caution": "The crystal's structure or ground state is in some doubt; see the notes after the results.", "structure": {"cell": {"a": 9.74}, "sites": [["Y", "24g", 0, 0.1891, 0.3064], ["Ni", "12e", 0.1214, 0, 0.5], ["Sb", "2a", 0, 0, 0]], "relaxed_in": "r²SCAN", "starting_structure": "a calculated one from the Alexandria database"}, "ground_state": {"method": "r²SCAN", "program": "dft", "energy_above_hull_meV_per_atom": 0, "magnetic_order": "ferromagnetic", "kind_of_order_is_decided_in_this_method": false}, "notes_on_the_results": {"notes": ["No orbital moments are given, since the spins' response to spin–orbit coupling could not be solved. By its cubic symmetry the crystal has no anisotropy of second order.", "The remaining notes are on the crystal's structure and ground state.", "The magnetic order is undecided, since a rougher run with opposed spins, which are slight within the atomic spheres, ended near or below parallel spins and wasn't followed up. DFT often gives a metal weak moments that the real one lacks, so this one's may not be real."]}, "run_times": {"this_calculation": ["r²SCAN single point with force-theorem magnetic anisotropy, stopped by an error (19 atoms, 5×5×5 k-mesh, spin-polarised): 65 s on 16 vCPUs (AMD EPYC)."]}}